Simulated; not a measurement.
{"formula": "BiGaO3", "space_group": "R3c", "property": "elastic stiffness", "method": {"name": "r²SCAN, from the stresses under strains of about 1% with the atoms relaxed, at 0 K", "program": "dft", "known_error": "In our tests of r²SCAN on semiconductors and insulators without moments, the bulk modulus was typically 6% from the measured one (167 crystals), and the shear modulus 4%, mostly too high (57)."}, "notes": ["The constants are the independent ones, in Voigt's notation, with x along a and y in the plane of a and b.", "The first three moduli are a polycrystal's, as Hill's means of Reuss's and Voigt's bounds, and they give the sound speeds and the Debye temperature. The hydrostatic bulk modulus is a single crystal's, in the limit of zero pressure. The minimum conductivity is Cahill's estimate of what vibrations alone would carry in the same solid fully disordered, at high temperature, and isn't the crystal's.", "An elastically stable crystal can still have unstable vibrations.", "The values leave out spin–orbit coupling.", "The remaining notes are on the crystal's structure and ground state.", "With spin–orbit coupling a gap in r²SCAN is usually too narrow, so it needn't be nearer the real one than the gap without."], "caution": "Some of these results are doubtful; see the notes after them.", "values": {"bulk_modulus_GPa": 117, "shear_modulus_GPa": 39.2, "young_modulus_GPa": 106, "poisson_ratio": 0.35, "elastically_stable": true, "elastic_constants_GPa": {"C11": 246, "C12": 125, "C13": 40.2, "C33": 184, "C44": 35.9, "C14": 36.7}, "density_g_per_cm3": 8.95, "hydrostatic_bulk_modulus_GPa": 113, "bulk_modulus_bounds_GPa": [113, 121], "shear_modulus_bounds_GPa": [20.5, 57.9], "universal_anisotropy_index": 9.2, "bulk_over_shear_modulus": 2.98, "young_moduli_along_x_y_z_GPa": [81.5, 81.5, 175], "linear_compressibilities_along_x_y_z_per_TPa": [2.21, 2.21, 4.48], "longitudinal_sound_speed_km_per_s": 4.35, "transverse_sound_speed_km_per_s": 2.09, "mean_sound_speed_km_per_s": 2.35, "debye_temperature_K": 305, "minimum_lattice_thermal_conductivity_W_per_m_K": 0.9}, "structure": {"cell": {"a": 5.528, "c": 13.744}, "sites": [["Bi", "6a", 0, 0, 0], ["Ga", "6a", 0, 0, 0.2228], ["O", "18b", 0.1174, 0.3508, 0.2878]], "relaxed_in": "r²SCAN", "starting_structure": "a calculated one from the Materials Project"}, "ground_state": {"method": "r²SCAN", "program": "dft", "energy_above_hull_meV_per_atom": 51, "magnetic_order": "none"}, "notes_on_the_results": {"notes": ["The crystal is so anisotropic that its polycrystal's shear modulus, and what follows from that, is only a rough guide.", "The remaining notes are on the crystal's structure and ground state.", "Another structure of this formula, a measured one (COD 4002370) in space group Pcca, lies 35 meV per atom below the crystal.", "Without spin–orbit coupling, a wide gap in r²SCAN of an oxide of Bi is typically within about 10% of the measured edge of absorption."]}, "run_times": {"this_property": ["r²SCAN relaxation in a fixed cell for the elastic constants, 4 runs (10 atoms, 196 k-points): from 12 s (6 steps) to 15 s (5 steps) on 16 vCPUs (AMD EPYC), summing to 52 s.", "r²SCAN relaxation in a fixed cell for the elastic constants (10 atoms, 196 k-points, 1 step): 11 s on 4 vCPUs (Intel Xeon).", "Together these used 15 vCPU-minutes."]}}